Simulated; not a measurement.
{"formula": "Rb2US2Cl4", "space_group": "C2/m", "property": "orbital make-up of the electronic states", "method": {"name": "r²SCAN+rVV10, with Löwdin's projections of the states", "program": "our DFT code", "known_error": "In our tests on 61 crystals, our DFT code and VASP agreed within 0.05 eV on a centre and 1 point on a share nine times in ten, but another choice of orbitals often changes a share by 10 to 60% of itself, and typically moves a centre by 0.1 eV, or by 0.3 for an early metal's d and 0.7 for a metal's p."}, "notes": ["Our DFT code projects the states on free atoms' orbitals, made orthogonal by Löwdin's method, and our own script averages over energy, so counts and shares are approximate.", "A shell's centre is the mean energy of the middle 80% of its filled states, over all its element's atoms, and its marks are the means around their 10% and 90% points. Its count includes its share of the bonds, so a formally empty shell has one too.", "Energies are from the valence-band top, and states are counted down to −12 eV, or −17 for Rb 4p, U 6d, S 3p and Cl 3p. A shell may have gaps between its marks, so its centre is a mean and needn't be a level. Weight in a distant band can pull a mark far out, and the centre too.", "In reality the 5f states of U are much changed by spin–orbit coupling and by correlation, which are left out, so their figures are only a rough guide.", "The shares of the highest filled and the lowest empty state are means over any states that are degenerate with them. Those within 0.3 eV can differ, since a flatter band nearby can outweigh that state.", "The rest of the states lies in shells that aren't named, such as most elements' outer s, or in no orbital, as between the atoms. Most metals' empty p shells aren't projected on, so their neighbours' counts and shares take in part of that weight.", "The d shell of U is wide enough to take in part of the neighbours' states, so its weight in the filled states can be too high.", "These states are calculated without spin–orbit coupling, which would split Rb 4p.", "The remaining notes are on the crystal's structure and ground state.", "Where empty 5f levels set the gap, that in r²SCAN+rVV10 can be far narrower than a hybrid functional's, and we haven't tested it against measurement.", "With spin–orbit coupling a gap in r²SCAN+rVV10 is usually too narrow, so it needn't be nearer the real one than the gap without."], "structure": {"cell": {"a": 12.226, "b": 7.23, "c": 5.851, "beta": 89.61}, "sites": [["Rb", "4i", 0.3343, 0, 0.259], ["U", "2a", 0, 0, 0], ["S", "4i", 0.1565, 0, 0.7646], ["Cl", "8j", 0.088, 0.2592, 0.2449]], "relaxed_in": "r²SCAN+rVV10", "starting_structure": "a calculated one from the Alexandria database"}, "values": {"filled_shells": {"Rb 4p": {"electrons_per_atom": 6.0, "centre_eV": -9.46, "lower_mark_eV": -9.6, "upper_mark_eV": -9.3}, "U 6d": {"electrons_per_atom": 2.9, "centre_eV": null, "lower_mark_eV": null, "upper_mark_eV": -0.7}, "U 5f": {"electrons_per_atom": 2.7, "centre_eV": -0.97, "lower_mark_eV": -2.4, "upper_mark_eV": -0.1}, "S 3p": {"electrons_per_atom": 4.3, "centre_eV": -0.83, "lower_mark_eV": -2.5, "upper_mark_eV": -0.1}, "Cl 3p": {"electrons_per_atom": 5.4, "centre_eV": -2.37, "lower_mark_eV": -3.4, "upper_mark_eV": -1.2}}, "shares_within_0.3_eV_of_the_valence_band_top_percent": {"S 3p": 53, "Cl 3p": 22, "U 5f": 19, "U 6d": 4, "the rest": 3}, "shares_within_0.3_eV_of_the_conduction_band_bottom_percent": {"U 5f": 92, "Cl 3p": 7, "S 3p": 1, "the rest": 1}, "shares_of_the_highest_filled_state_percent": {"S 3p": 48, "U 5f": 34, "Cl 3p": 12, "the rest": 5}, "shares_of_the_lowest_empty_state_percent": {"U 5f": 100}}, "ground_state": {"method": "r²SCAN+rVV10", "program": "our DFT code", "energy_above_hull_meV_per_atom": 114, "magnetic_order": "none"}, "notes_on_the_results": {"notes": ["Part of U 6d lies far down, among the s bands, which pull its lower mark down to −13.5 eV, and can pull its centre too, which comes out at −4.45 eV, so neither is given as a value.", "The highest energy at which Rb 4p holds most of the states is −9.17 eV, and the next band begins 5.40 eV above that."]}, "run_times": {"this_property": ["Our DFT code, r²SCAN+rVV10 single point with density of states (9 atoms, 80 k-points, 810-point k-mesh for the density of states): 14 s on 16 vCPUs (AMD EPYC)."]}}